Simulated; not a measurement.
{"formula": "HfTeO5", "space_group": "C2/c", "property": "elastic stiffness", "method": {"name": "r²SCAN, from the stresses under strains of about 1% with the atoms relaxed, at 0 K", "program": "dft", "known_error": "In our tests of r²SCAN on semiconductors and insulators without moments, the bulk modulus was typically 6% from the measured one (167 crystals), and the shear modulus 4%, mostly too high (57)."}, "notes": ["The constants are the independent ones, in Voigt's notation, with x along a and y in the plane of a and b.", "The first three moduli are a polycrystal's, as Hill's means of Reuss's and Voigt's bounds, and they give the sound speeds and the Debye temperature. The hydrostatic bulk modulus is a single crystal's, in the limit of zero pressure. The minimum conductivity is Cahill's estimate of what vibrations alone would carry in the same solid fully disordered, at high temperature, and isn't the crystal's.", "An elastically stable crystal can still have unstable vibrations.", "The values leave out spin–orbit coupling.", "The remaining notes are on the crystal's structure and ground state.", "The gap in r²SCAN is typically 20 to 30% too narrow, by our tests."], "caution": "Some of these results are doubtful; see the notes after them.", "structure": {"cell": {"a": 8.514, "b": 6.193, "c": 7.339, "beta": 115.41}, "sites": [["Hf", "4e", 0, 0.4636, 0.25], ["Te", "4a", 0, 0, 0], ["O", "4e", 0, 0.1047, 0.25], ["O", "8f", 0.0122, 0.3045, 0.966], ["O", "8f", 0.2409, 0.023, 0.6256]], "relaxed_in": "r²SCAN", "starting_structure": "a calculated one from the Alexandria database"}, "values": {"bulk_modulus_GPa": 211, "shear_modulus_GPa": 114, "young_modulus_GPa": 290, "poisson_ratio": 0.27, "elastically_stable": true, "elastic_constants_GPa": {"C11": 537, "C12": 47.5, "C13": 138, "C22": 422, "C23": 131, "C33": 327, "C44": 100, "C55": 185, "C66": 65.6, "C15": 167, "C25": -55.0, "C35": -30.7, "C46": -19.9}, "density_g_per_cm3": 7.34, "hydrostatic_bulk_modulus_GPa": 209, "bulk_modulus_bounds_GPa": [209, 213], "shear_modulus_bounds_GPa": [93.2, 135], "universal_anisotropy_index": 2.3, "bulk_over_shear_modulus": 1.85, "young_moduli_along_x_y_z_GPa": [298, 355, 233], "linear_compressibilities_along_x_y_z_per_TPa": [1.43, 1.59, 1.77], "longitudinal_sound_speed_km_per_s": 7.04, "transverse_sound_speed_km_per_s": 3.94, "mean_sound_speed_km_per_s": 4.39, "debye_temperature_K": 563, "minimum_lattice_thermal_conductivity_W_per_m_K": 1.5}, "ground_state": {"method": "r²SCAN", "program": "dft", "energy_above_hull_meV_per_atom": 0, "magnetic_order": "none"}, "notes_on_the_results": {"notes": ["The crystal is so anisotropic that its polycrystal's shear modulus, and what follows from that, is only a rough guide."]}, "run_times": {"this_property": ["r²SCAN relaxation in a fixed cell for the elastic constants, 9 runs (14 atoms, 128 k-points): from 9 s (1 step) to 27 s (6 steps) on 16 vCPUs (AMD EPYC), summing to 2.4 min."]}}